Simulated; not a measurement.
{"material": "amorphous Ge₄₂Si₂₂Te₃₆", "nominal_atomic_percent": {"Ge": 42.0, "Si": 22.0, "Te": 36.0}, "how_its_cells_were_made": "A learned potential (a NEP) cooled 6 melts of about 100 atoms (starting temperature 1200 K) at 0.7 K/ps, under 0.3 GPa, and another, PET-MAD, annealed them. VASP, in r²SCAN+rVV10 without spin, then relaxed each glass's atoms and volume at 0 K. The melts were cooled under a load, which was chosen to bring six trial glasses near their measured densities. So fast a quench leaves more disorder than a real glass has, and the composition may really crystallise or unmix.", "cells": 6, "density": {"method": "The volume that VASP's r²SCAN+rVV10 gave after the learned potential's quench.", "known_error": "It was about 4% under the measured density in 32 chalcogenide glasses and films.", "g_per_cm3": 4.9}, "thermal_conductivity": {"method": "Calculated by the harmonic theory of Allen and Feldman, in r²SCAN+rVV10 without spin, by our plane-wave PAW DFT code. That relaxed each cell's atoms again at its volume, to 0.003 eV/Å, and found its force constants by perturbation theory, at 300 eV and Γ. They were interpolated to 4×4×4 wavevectors, with the long-ranged forces of the Born charges. Those forces are left out in cells 1, 4 and 5, where the filled and empty levels at that k-point, which may be a defect's, lie within 0.5 eV, and the levels there are smeared by 0.05 eV. A mode's diffusivity sums its couplings to the others by the heat flux, and we gave that sum's delta function a Gaussian's standard deviation of 0.44 to 0.48 meV, which is four spacings of the lower half of the modes. The modes have Bose–Einstein statistics, and the structure is frozen at every temperature. Anharmonicity, the long free paths of sound waves, any electrons' heat and a film's interfaces are left out.", "known_error": "It usually reads low, and it failed its check on changes. For about 35 chalcogenide glasses and films at room temperature, it gave a median of about 0.75 of the measured value, and 0.6 to 1.15 for eight in ten. Most bulk selenides read about 0.7, as did Ge₂Sb₂Te₅, the best-measured film, while one laboratory's films and two Te-rich glasses mostly read high. It followed the changes among bulk Ge–Ga–Se glasses, but among like tellurides it did worse than assuming none. Other temperatures are unchecked, and many such glasses soften or crystallise below 600 K.", "numerical_tests": "In tests on about ten chalcogenide cells, another k-point moved the value at 300 K by up to 4%, and the recommended 500 eV by about 1% at most. Leaving out the Born charges' forces lowered it by 2 to 6%. VASP's force constants, with our own sum, gave 7% more in one cell. Twice the atoms moved GeSe₂'s by −1 ± 3%.", "at_300_k_w_per_m_k": 0.181, "its_standard_error_over_the_cells": 0.003, "by_cell_at_300_k_w_per_m_k": {"1": 0.184, "2": 0.171, "3": 0.181, "4": 0.177, "5": 0.188, "6": 0.185}, "thermal_diffusivity_at_300_k_mm2_per_s": 0.132, "by_temperature_w_per_m_k": {"100 K": 0.16, "150 K": 0.172, "200 K": 0.177, "250 K": 0.179, "300 K": 0.181, "400 K": 0.182, "500 K": 0.183, "600 K": 0.184}}, "minimum_thermal_conductivity": {"method": "Cahill and Pohl's formula, for comparison, with the speeds of sound from Voigt's averages of VASP's r²SCAN+rVV10 elastic constants. For those a learned potential proposed how the ions follow a strain.", "known_error": "It reads high. For about 35 chalcogenides, the value at 300 K was a median 1.3 times the measured one, and 1.1 to 2.1 for eight in ten. Such cells' Young's moduli average about 14% under the measured ones, so the speeds are probably a little low.", "longitudinal_and_transverse_speeds_km_per_s": [3.33, 1.92], "at_300_k_w_per_m_k": 0.42, "at_high_temperature_w_per_m_k": 0.43}, "thermodynamics": {"method": "Our harmonic sums over the same r²SCAN+rVV10 modes of our DFT code, at constant volume.", "known_error": "They weren't checked against measurements. They leave out anharmonicity, expansion, the glass transition and the configurational entropy.", "heat_capacity_j_per_g_k": {"100 K": 0.194, "150 K": 0.236, "200 K": 0.259, "250 K": 0.272, "300 K": 0.28, "400 K": 0.289, "500 K": 0.293, "600 K": 0.296}, "vibrational_entropy_at_300_k_j_per_k_and_mole_of_atoms": 37.6, "zero_point_energy_mev_per_atom": 31.5}, "vibrations": {"method": "Our sums over the same harmonic r²SCAN+rVV10 modes and Allen–Feldman diffusivities of our DFT code, with the cells pooled. A participation ratio is 1 where all atoms share a mode's energy equally.", "known_error": "They weren't checked against measurements. In four cells of various glasses, VASP's wavenumbers agreed within about 5 cm⁻¹ (root mean square). So small a cell describes the lowest band poorly, and overstates a localised mode's participation ratio.", "columns": ["per cent of the modes", "their mean diffusivity in mm²/s", "per cent of the conductivity at 300 K", "their mean participation ratio at Γ", "per cent of the infrared intensity at Γ, by the Born charges of cells 2, 3 and 6"], "by_wavenumber_per_cm": {"0 to 50": [11.4, 0.357, 33.2, 0.28, 4.5], "50 to 100": [28.0, 0.193, 43.8, 0.39, 15.3], "100 to 150": [13.2, 0.105, 11.0, 0.3, 15.1], "150 to 200": [13.9, 0.065, 7.0, 0.2, 22.9], "200 to 250": [10.7, 0.042, 3.4, 0.15, 12.2], "250 to 300": [5.8, 0.016, 0.7, 0.1, 7.3], "300 to 350": [5.4, 0.011, 0.4, 0.05, 10.0], "350 to 400": [7.0, 0.013, 0.6, 0.06, 8.1], "400 to 450": [2.4, 0.004, 0.1, 0.05, 2.4], "450 to 500": [1.8, 0.003, 0.0, 0.04, 1.9], "500 to 550": [0.3, 0.001, 0.0, 0.03, 0.3]}}, "dielectric_response": {"method": "Perturbation theory in r²SCAN+rVV10 by our DFT code, on one shifted k-point, with the ions' part from the harmonic modes at Γ. One soft mode can dominate that part in a cell, so these are medians over cells 2, 3 and 6.", "known_error": "These weren't checked against measurements, and defect levels in a quenched cell's gap can inflate them. In 99 chalcogenide cells the electronic constant was a median 6% above that of a method in VASP, and the static one 9%. In cells 2, 3 and 6, the program warned that the k-points may be too few for this response.", "electronic_dielectric_constant": 16.5, "static_dielectric_constant": 22.2, "mean_born_charges_e": {"Ge": 1.0, "Si": 0.71, "Te": -1.6}}, "run_times": ["r²SCAN+rVV10 relaxation, perturbation theory and Allen–Feldman sums in our DFT code, 3 runs (100 atoms): 695 to 760 s each on 16 vCPUs (AMD EPYC).", "r²SCAN+rVV10 relaxation, perturbation theory with a field and Allen–Feldman sums in our DFT code, 3 runs (100 atoms): 762 to 945 s each on 16 vCPUs (AMD EPYC)."]}